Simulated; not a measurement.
{"formula": "RbHgICl2", "space_group": "Pmmn", "property": "orbital make-up of the electronic states", "method": {"name": "r²SCAN+rVV10, with Löwdin's projections of the states", "program": "our DFT code", "known_error": "In our tests on 61 crystals, our DFT code and VASP agreed within 0.05 eV on a centre and 1 point on a share nine times in ten, but another choice of orbitals often changes a share by 10 to 60% of itself, and typically moves a centre by 0.1 eV, or by 0.3 for an early metal's d and 0.7 for a metal's p."}, "notes": ["Our DFT code projects the states on free atoms' orbitals, made orthogonal by Löwdin's method, and our own script averages over energy, so counts and shares are approximate.", "A shell's centre is the mean energy of the middle 80% of its filled states, over all its element's atoms, and its marks are the means around their 10% and 90% points. Its count includes its share of the bonds, so a formally empty shell has one too.", "Energies are from the valence-band top, and states are counted down to −17 eV. A shell may have gaps between its marks, so its centre is a mean and needn't be a level. Weight in a distant band can pull a mark far out, and the centre too.", "The shares of the highest filled and the lowest empty state are means over any states that are degenerate with them. Those within 0.3 eV can differ, since a flatter band nearby can outweigh that state.", "These states are calculated without spin–orbit coupling, which would split Hg 5d, I 5p and Rb 4p.", "The remaining notes are on the crystal's structure and ground state.", "The gap of a halide in r²SCAN+rVV10 is typically 25 to 35% too narrow, by our tests.", "With spin–orbit coupling a gap in r²SCAN+rVV10 is usually too narrow, so it needn't be nearer the real one than the gap without."], "caution": "Some of these results are doubtful; see the notes after them.", "values": {"filled_shells": {"Rb 4p": {"electrons_per_atom": 6.0, "centre_eV": -9.44, "lower_mark_eV": -9.5, "upper_mark_eV": -9.4}, "Hg 5d": {"electrons_per_atom": 9.9, "centre_eV": -5.73, "lower_mark_eV": -6.0, "upper_mark_eV": -4.5}, "I 5p": {"electrons_per_atom": 5.4, "centre_eV": -0.96, "lower_mark_eV": -3.1, "upper_mark_eV": -0.2}, "Cl 3p": {"electrons_per_atom": 5.7, "centre_eV": -1.62, "lower_mark_eV": -3.8, "upper_mark_eV": -0.6}}, "shares_within_0.3_eV_of_the_valence_band_top_percent": {"I 5p": 77, "Cl 3p": 18, "Hg 5d": 4, "the rest": 1}, "shares_within_0.3_eV_of_the_conduction_band_bottom_percent": {"I 5p": 22, "Cl 3p": 16, "Hg 5d": 2, "the rest": 60}, "shares_of_the_highest_filled_state_percent": {"I 5p": 75, "Cl 3p": 20, "Hg 5d": 5, "the rest": 1}, "shares_of_the_lowest_empty_state_percent": {"I 5p": 22, "Cl 3p": 13, "Hg 5d": 2, "the rest": 63}}, "structure": {"origin_choice": 2, "cell": {"a": 5.591, "b": 7.222, "c": 7.892}, "sites": [["Rb", "2a", 0.25, 0.25, 0.245], ["Hg", "2b", 0.25, 0.75, 0.4099], ["I", "2b", 0.25, 0.75, 0.0744], ["Cl", "4e", 0.25, 0.5023, 0.6351]], "relaxed_in": "r²SCAN+rVV10", "starting_structure": "a calculated one from the Alexandria database"}, "ground_state": {"method": "r²SCAN+rVV10", "program": "our DFT code", "energy_above_hull_meV_per_atom": 45, "magnetic_order": "none"}, "notes_on_the_results": {"notes": ["The highest energy at which Rb 4p holds most of the states is −9.37 eV, and the next band begins 3.25 eV above that.", "The rest of the states lies in shells that aren't named, such as most elements' outer s, or in no orbital, as between the atoms. At the conduction-band bottom it is so large that the named shells are a poor description. Most metals' empty p shells aren't projected on, so their neighbours' counts and shares take in part of that weight.", "The remaining notes are on the crystal's structure and ground state.", "The crystal's relaxation moved far from the starting structure.", "The crystal's relaxation began in space group P2_1/m with 10 atoms in the primitive cell, and ended within 0.03 Å of the higher symmetry of space group Pmmn."]}, "run_times": {"this_property": ["Our DFT code, r²SCAN+rVV10 single point with density of states (10 atoms, 80 k-points, 560-point k-mesh for the density of states): 48 s on 16 vCPUs (Intel Xeon)."]}}